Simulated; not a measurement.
{"formula": "TlZnP3O9", "space_group": "Pbcm", "property": "elastic stiffness", "method": {"name": "r²SCAN, from the stresses under small strains with the atoms relaxed, at 0 K", "program": "dft", "known_error": "In our tests of r²SCAN on semiconductors and insulators without moments, the bulk modulus was typically 6% from the measured one (167 crystals), and the shear modulus 4%, mostly too high (57)."}, "notes": ["The values leave out spin–orbit coupling.", "The remaining notes are on the crystal's structure and ground state.", "The gap in r²SCAN is typically 20 to 30% too narrow, by our tests.", "With spin–orbit coupling a gap in r²SCAN is usually too narrow, so it needn't be nearer the real one than the gap without."], "caution": "Some of these results are doubtful; see the notes after them.", "values": {"bulk_modulus_GPa": null, "shear_modulus_GPa": null, "young_modulus_GPa": null, "poisson_ratio": null, "elastically_stable": null, "elastic_constants_GPa": null, "density_g_per_cm3": 4.22}, "structure": {"cell": {"a": 5.116, "b": 11.915, "c": 13.086}, "sites": [["Tl", "4d", 0.0399, 0.1234, 0.25], ["Zn", "4a", 0, 0, 0], ["P", "4c", 0.7476, 0.25, 0], ["P", "8e", 0.489, 0.0841, 0.6352], ["O", "4d", 0.4343, 0.8825, 0.25], ["O", "8e", 0.1037, 0.6562, 0.0475], ["O", "8e", 0.203, 0.0618, 0.629], ["O", "8e", 0.3258, 0.4958, 0.5986], ["O", "8e", 0.4526, 0.703, 0.5832]], "relaxed_in": "r²SCAN", "starting_structure": "a measured one from the Crystallography Open Database"}, "ground_state": {"method": "r²SCAN", "program": "dft", "energy_above_hull_meV_per_atom": 0, "magnetic_order": "none"}, "notes_on_the_results": {"notes": ["A strain of about 1% moves atoms by up to 0.47 Å, too far for the stresses to be taken as linear in it, so there are no reliable elastic constants. The crystal is very soft along that motion, or unstable. Atoms of the site Tl move furthest, one of them roughly along [210], under the strain ε₃ = −1%, ε₆ = +1.5% (x along a and y in the plane of a and b).", "A linear fit to the stresses all the same gives, in GPa, C₁₁ = 65.1, C₁₂ = 12.5, C₁₃ = 9.6, C₂₂ = 77.1, C₂₃ = 17.8, C₃₃ = 89.0, C₄₄ = 36.1, C₅₅ = 10.0, C₆₆ = 8.9 (atoms relaxed under strains of about 1%, x along a and y in the plane of a and b). Hill's mean of those gives a bulk modulus of 34.2 GPa and a shear modulus of 20.1 GPa. These numbers may be far off, and don't count as results.", "The remaining notes are on the crystal's structure and ground state.", "The ground state's band edges weren't searched for again with spin–orbit coupling, so its gap with that may be too wide."]}, "run_times": {"this_property": ["r²SCAN relaxation in a fixed cell for the elastic constants, 6 runs (56 atoms, 24 k-points): from 37 s to 91 s (both of those: 8 steps) on 16 vCPUs, summing to 6.9 min."]}}